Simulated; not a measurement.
{"formula": "Cs2KLuI6", "space_group": "Fm-3m", "property": "band gap", "method": {"name": "HSE06, without phonons or spin–orbit coupling, but for the values that name the coupling", "program": "dft"}, "notes": ["The change that spin–orbit coupling makes to the gap is from HSE06 made self-consistent with it."], "values": {"band_gap_eV": 4.55, "gap_type": "direct", "valence_top_at": "Γ", "conduction_bottom_at": "Γ", "least_direct_gap_eV": 4.55, "band_gap_with_spin_orbit_eV": 4.3, "least_direct_gap_with_spin_orbit_eV": 4.3}, "structure": {"cell": {"a": 12.41}, "sites": [["Cs", "8c", 0.25, 0.25, 0.25], ["K", "4a", 0, 0, 0], ["Lu", "4b", 0.5, 0.5, 0.5], ["I", "24e", 0.263, 0, 0]], "relaxed_in": "r²SCAN+rVV10", "starting_structure": "a guess, made by putting other elements into another crystal's structure, and relaxing or resizing it with learned potentials"}, "ground_state": {"method": "r²SCAN+rVV10", "program": "dft", "energy_above_hull_meV_per_atom": 39, "band_gap_eV": 3.92, "band_gap_with_spin_orbit_eV": 3.67, "magnetic_order": "none"}, "notes_on_the_results": {"on_the_method": {"known_error": "In our tests on ten ionic halides to which it gave 4 to 6 eV, HSE06 was 1.1 to 2.6 eV narrower than the measured band gap."}}, "run_times": {"this_property": ["HSE06 single point with band energies (10 atoms, 16 k-points, bands at 2 k-points): 71 s on 16 vCPUs (Intel Xeon).", "HSE06 single point (10 atoms, 2×2×2 k-mesh): 9 s on 16 vCPUs (Intel Xeon).", "HSE06+SOC single point (10 atoms, 2×2×2 k-mesh): 26 s on 16 vCPUs (AMD EPYC).", "Together these used 28 vCPU-minutes."]}}